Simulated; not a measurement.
{"formula": "Sr3Pd4In7", "space_group": "C2/m", "property": "electric field gradients and quadrupole couplings", "method": {"name": "r²SCAN", "program": "our DFT code", "known_error": "In our tests on 74 crystals, 83 quadrupole couplings of various elements lay typically 10% from the measured ones, and within 25% four times in five, though small ones can be far off."}, "notes": ["The gradients are for atoms at rest. Vzz is the tensor's principal value of largest size. A coupling is the size of eQVzz/h, for the isotope's tabulated quadrupole moment Q (Stone, IAEA, INDC(NDS)-0833, 2021). A site's number counts its element's sites in the structure's order.", "Spin–orbit coupling is left out, which can move the gradients at and beside In. In our tests it moved some heavy elements' by next to nothing, and Bi's in Bi₂Se₃ by over half."], "caution": "Some of these results are doubtful; see the notes after them.", "structure": {"cell": {"a": 16.942, "b": 4.604, "c": 10.163, "beta": 122.97}, "sites": [["Sr", "2a", 0, 0, 0], ["Sr", "4i", 0.3075, 0, 0.3009], ["Pd", "4i", 0.1187, 0, 0.8382], ["Pd", "4i", 0.3368, 0, 0.716], ["In", "2c", 0, 0, 0.5], ["In", "4i", 0.158, 0, 0.4257], ["In", "4i", 0.3176, 0, 0.9715], ["In", "4i", 0.4972, 0, 0.7142]], "relaxed_in": "r²SCAN", "starting_structure": "a calculated one from the Alexandria database"}, "values": {"sites": {"Sr1": {"Vzz_1e21_V_per_m2": 2.2, "asymmetry": 0.61, "isotope": "87Sr", "quadrupole_coupling_size_MHz": 16.2, "highest_NQR_line_MHz": 2.62}, "Sr2": {"Vzz_1e21_V_per_m2": 4.31, "asymmetry": 0.55, "isotope": "87Sr", "quadrupole_coupling_size_MHz": 31.8, "highest_NQR_line_MHz": 5.16}, "Pd1": {"Vzz_1e21_V_per_m2": 8.14, "asymmetry": 0.25, "isotope": "105Pd", "quadrupole_coupling_size_MHz": 130, "highest_NQR_line_MHz": 38.5}, "Pd2": {"Vzz_1e21_V_per_m2": -4.33, "asymmetry": 0.07, "isotope": "105Pd", "quadrupole_coupling_size_MHz": 69.1, "highest_NQR_line_MHz": 20.7}, "In1": {"Vzz_1e21_V_per_m2": -6.79, "asymmetry": 0.09, "Vzz_axis": "at 27° to its shortest bond (to Pd)", "isotope": "115In", "quadrupole_coupling_size_MHz": 127, "highest_NQR_line_MHz": 21.1}, "In2": {"Vzz_1e21_V_per_m2": 9.72, "asymmetry": 0.12, "Vzz_axis": "at 82° to its shortest bond (to Pd)", "isotope": "115In", "quadrupole_coupling_size_MHz": 181, "highest_NQR_line_MHz": 30.2}, "In3": {"Vzz_1e21_V_per_m2": -6.28, "asymmetry": 0.7, "Vzz_axis": "at 23° to its shortest bond (to Pd)", "isotope": "115In", "quadrupole_coupling_size_MHz": 117, "highest_NQR_line_MHz": 18.7}, "In4": {"Vzz_1e21_V_per_m2": -9.61, "asymmetry": 0.89, "Vzz_axis": "at 21° to its shortest bond (to Pd)", "isotope": "115In", "quadrupole_coupling_size_MHz": 179, "highest_NQR_line_MHz": 27.9}}}, "ground_state": {"method": "r²SCAN", "program": "our DFT code", "energy_above_hull_meV_per_atom": 29, "magnetic_order": "none"}, "notes_on_the_results": {"notes": ["By Löwdin's projections, In1's p orbital along the axis of Vzz holds 0.78 electrons, and the two across it 0.66 each on average; In2's p orbital along the axis of Vzz holds 0.58 electrons, and the two across it 0.71 each on average; In4's p orbital along the axis of Vzz holds 0.76 electrons, and the two across it 0.66 each on average. These counts move charge from anions to cations, so they compare only between sites with like neighbours, and to about 0.03 electron. In our tests an imbalance of under 0.2 electron followed the gradient poorly.", "The gradient at Pd1 and Pd2 is what is left of large parts that cancel. In our repeats of gradients over 0.3 × 10²¹ V/m² that passed our other checks, our DFT code's and VASP's sizes differed by over a quarter at 3 of 36 sites of Pd and 12 of 55 of Pt.", "At Sr1, Sr2, Pd1 and Pd2, a coarser mesh of k-points may change the gradient by up to a quarter, or by 0.04 × 10²¹ V/m² where it is small.", "Where the asymmetry is near 1, Vzz's sign and axis say little."]}, "run_times": {"this_property": ["Our DFT code, r²SCAN single point with electric field gradients, 2 runs (14 atoms): 15 s (288 k-points) and 36 s (675 k-points) on 16 vCPUs (AMD EPYC).", "Our DFT code, r²SCAN single point (14 atoms, 288 k-points): 25 s on 16 vCPUs (AMD EPYC).", "Together these used 20 vCPU-minutes."]}}